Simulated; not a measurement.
{"formula": "AgGaS2", "space_group": "I-42d", "property": "relaxed structure and ground state", "method": {"name": "r²SCAN-L", "program": "VASP 6.6.1", "in_general": "The crystal is relaxed with density functional theory in VASP, a plane-wave PAW code, using r²SCAN-L, a meta-GGA functional that takes the density's Laplacian in place of the orbitals' kinetic energy, with spin. DFT starts from a learned potential's guess (PET-MAD or PET-OMat) where that lies near the starting structure, and from the starting structure too where the guess goes far. A few collinear magnetic orders are tried wherever a moment survives, and the relaxation keeps the starting symmetry unless such an order lowers it. All this is at 0 K, for perfectly ordered crystals, without zero-point energy, spin–orbit coupling, a Hubbard U or long-range dispersion forces. VASP gives the energies, forces and stresses, and our own optimiser moves the atoms and the cell, with the stress corrected for the finite cutoff. With moments it converges badly in VASP at these settings. In our tests on 16 small magnets a tenth of its runs failed, and only four crystals had a result after four or more hours on 16 CPUs. Four elements that it doesn't take here converged in it to energies that seem too low by over 0.1 eV per atom, and a compound could do the same.", "caveats": ["In our tests this functional took one or more elements, which it isn't run on, to energies that seem too low by over 0.1 eV per atom. A compound could do the same."]}, "values": {"volume_Å3_per_atom": 21.74, "density_g_per_cm3": 4.62, "formation_energy_eV_per_atom": -0.602, "band_gap_eV": 1.33, "least_direct_gap_eV": 1.33, "magnetic_order": "none"}, "structure": {"cell": {"a": 5.792, "c": 10.37}, "sites": [["Ag", "4a", 0, 0, 0], ["Ga", "4b", 0, 0, 0.5], ["S", "8d", 0.2908, 0.25, 0.125]], "relaxed_in": "r²SCAN-L", "starting_structure": "a measured one from the Crystallography Open Database", "before_relaxation": {"space_group": "I-42d", "cell": {"a": 5.743, "c": 10.26}, "sites": [["Ag", "4a", 0, 0, 0], ["Ga", "4b", 0, 0, 0.5], ["S", "8d", 0.28, 0.25, 0.125]]}}, "measured": ["Measured at an unlisted temperature: a = 5.743 Å and c = 10.260 Å (Hahn et al., Zeitschrift für anorganische und allgemeine Chemie, 1953; COD 1509348). The relaxed volume is 2.8% larger. In the measured cell, the relaxed fractional coordinates put every atom within 0.07 Å of its measured place."], "notes_on_the_results": {"notes": ["Relaxed AgGaS₂: space group I-42d, 8 atoms in the primitive cell, 21.74 Å³ per atom, 4.62 g/cm³", "Neighbours: Ag has 4 S at 2.57 Å [AgS₄ tetrahedron, angles 105 to 119°]. Ga has 4 S at 2.29 Å [GaS₄ tetrahedron]. S has 2 Ga at 2.29 Å (116° apart) and 2 Ag at 2.57 Å. The shortest Ag–Ag distance is 3.89 Å, Ag–Ga 3.89 Å and Ga–Ga 3.89 Å.", "Formation energy: −0.602 eV per atom, from fcc Ag (space group Fm-3m), α-Ga (space group Cmce) and orthorhombic S₈ (space group Fddd).", "Magnetism: no moments survive from a start with parallel spins.", "Band gap (r²SCAN-L): 1.33 eV, direct, at Γ."]}, "run_times": {"this_calculation": ["VASP, r²SCAN-L single point, 2 runs (8 atoms): 1.8 min (32 k-points, spin-polarised, light settings) and 3.1 min (5×5×5 k-mesh) on 4 vCPUs (Intel Xeon).", "The learned potential PET-OMat, finite-difference Hessian to precondition DFT's relaxation (8 atoms): 7 s on 4 vCPUs (Intel Xeon).", "VASP, r²SCAN-L relaxation (8 atoms, 32 k-points, 3 steps): 2.0 min on 16 vCPUs (Intel Xeon).", "VASP, r²SCAN-L single point with band energies (8 atoms, 75 k-points, bands at 41 k-points): 2.0 min on 16 vCPUs (Intel Xeon).", "Together these used 84 vCPU-minutes."]}}